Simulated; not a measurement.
{"material": "amorphous Mg₇₀Ga₂₀Zn₁₀", "nominal_atomic_percent": {"Ga": 20.0, "Mg": 70.0, "Zn": 10.0}, "how_its_cells_were_made": "The learned potential PET-MAD-S 1.6 cooled 6 melts of about 100 atoms (starting temperature 1000 to 1300 K) at 11 to 14 K/ps, with its pressure corrected to DFT's, to 45% of their starting temperature, and then to 300 K in a few ps. VASP, in r²SCAN at one k-point, without spin, then relaxed each glass's atoms and volume at 0 K. So fast a quench leaves more disorder than a real glass has, and the composition may really crystallise or unmix.", "cells": 6, "density": {"method": "The volume that VASP's r²SCAN gave after the learned potential's quench.", "known_error": "Against 31 measured amorphous metals it was 3% high on average, and its root-mean-square error in a change was 9%.", "g_per_cm3": 3.05}, "resistivity": {"method": "Calculated by the Kubo–Greenwood formula, in r²SCAN without spin, by our plane-wave PAW DFT code, at 500 eV on a shifted 3×3×3 mesh. The formula's delta function is broadened to a half-width of 0.1 eV at 1/e of its height. The cells' conductivities are averaged over the axes and then over the cells. The structure is VASP's relaxed one, with no thermal motion, so the temperature enters only by the Fermi function. Spin–orbit coupling, localisation beyond the cell, and a real sample's impurities, voids and surfaces are left out.", "known_error": "It narrowly missed our bar on 93 measured amorphous metals with under 40% of Mn, Fe and Co. It was about 10% low on average, and the root-mean-square error of the logarithm was 26% (32% among films), against 53% for one constant. By a split made afterwards, the 71 that are based on transition metals give 21% against 28%, with 83% of clearly different pairs in the right order, where our bar is 85%. All ten that measure over 300 µΩ cm came out at 0.4 to 0.7 of that. Only one of the 93 held nitrogen, and none was a boride or phosphide of an early transition metal.", "numerical_tests": "In tests on other cells, a 4×4×4 mesh moved seven resistivities by −2 to +7%. In PBEsol, 200 atoms moved three glasses' by about 1%, and raised a better conductor's by 19%. Our own sum on VASP's matrix elements agreed within 3% in three cells, in r²SCAN and PBEsol.", "cautions": ["Some of these results are doubtful; see the notes after them."], "at_300_k_microohm_cm": 68.7, "its_standard_error_over_the_cells": 2.0, "by_cell_microohm_cm": {"1": 71.5, "2": 61.4, "3": 74.7, "4": 67.8, "5": 69.7, "6": 68.8}, "at_other_broadenings_microohm_cm": {"0.05 eV": 82.2, "0.2 eV": 67.2, "0.4 eV": 71.2}, "notes_on_the_results": {"cautions": ["In cells 1, 2, 3, 4 and 6, the program found no broadening at which the conductivity is level at 300 K.", "Among the 16 checked alloys that were calculated at under 100 µΩ cm, one constant did nearly as well as this method (27% against 24%), and so good a conductor can need a larger cell."]}}, "thermal_conductivity": {"method": "The electrons' part is from the same Kubo–Greenwood sums, in r²SCAN without spin, by our plane-wave PAW DFT code. The vibrations' part is by the harmonic theory of Allen and Feldman, in r²SCAN without spin, by our plane-wave PAW DFT code. That relaxed the atoms of cells 1 and 2 again, and found the force constants by perturbation theory, at 500 eV and Γ with the levels smeared by 0.2 eV. They were interpolated to 4×4×4 wavevectors, and the theory's delta function was given a standard deviation of 0.53 to 0.54 meV. The structure is frozen at every temperature. Anharmonicity and the long free paths of sound waves are left out.", "known_error": "It failed our check on 17 totals from laboratories, with a root-mean-square error of the logarithm of 44%, against 42% for a guess from one resistivity for all. Without one paper's three Fe–Sn films, whose values are indirect, those are 27 and 39%. By a split made afterwards, the seven non-magnetic ones, all bulk glasses of Zr or Pd, give 9 and 15%, but are too few to judge by. The electrons' part has the resistivity's error. In five non-magnetic glasses the vibrations' part was 0.4 to 0.8 of what the measured total leaves after the Wiedemann–Franz law. Only room temperature was compared.", "cautions": ["Some of these results are doubtful; see the notes after them."], "total_at_300_k_w_per_m_k": 11.1, "electrons_part_at_300_k_w_per_m_k": 10.6, "their_lorenz_number_v2_per_k2": 2.42e-08, "vibrations_part_at_300_k_w_per_m_k": 0.5, "total_by_temperature_w_per_m_k": {"100 K": 3.95, "150 K": 5.79, "200 K": 7.57, "250 K": 9.32, "300 K": 11.1, "400 K": 14.5, "500 K": 18.1, "600 K": 21.8}, "notes_on_the_results": {"cautions": ["In cell 2, some interpolated modes away from Γ are imaginary, and are left out."]}}, "thermopower": {"method": "The same Kubo–Greenwood sums, in r²SCAN without spin, by our plane-wave PAW DFT code.", "known_error": "It isn't converged in the mesh or the broadening, and halving or doubling that flipped its sign in about a third of 270 alloys. In three papers' nine glasses, eight of them based on Ca or Ga, its sign was right, and its root-mean-square error was 4 µV/K, against 6 for guessing zero. It didn't follow their changes with composition.", "at_300_k_microvolt_per_k": 1.0, "its_standard_error_over_the_cells": 2.0, "at_other_broadenings_microvolt_per_k": {"0.05 eV": 8.8, "0.2 eV": 1.5}}, "density_of_states": {"method": "Our sums over the same levels, in r²SCAN without spin, by our plane-wave PAW DFT code, each broadened by exp(−x²/s²) with s = 0.15 eV, and counting both spins.", "known_error": "It wasn't checked against measurements. A measured Sommerfeld coefficient is larger than the bare one, by the electrons' coupling to vibrations and spins.", "at_the_fermi_level_per_ev_and_atom": 0.34, "bare_sommerfeld_coefficient_mj_per_k2_and_mole_of_atoms": 0.79, "by_depth_below_the_fermi_level_per_ev_and_atom": {"0.5 eV": 0.36, "1 eV": 0.36, "1.5 eV": 0.34, "2 eV": 0.36, "2.5 eV": 0.34, "3 eV": 0.31, "3.5 eV": 0.29, "4 eV": 0.27, "4.5 eV": 0.25, "5 eV": 0.2, "5.5 eV": 0.16, "6 eV": 0.15, "6.5 eV": 0.15, "7 eV": 0.16, "7.5 eV": 1.58, "8 eV": 0.69}}, "thermodynamics": {"method": "Our harmonic sums over the modes of cells 1 and 2, in r²SCAN without spin, by our plane-wave PAW DFT code, at constant volume and with no part for electrons or spins.", "known_error": "They weren't checked against measurements. They leave out anharmonicity, expansion, the glass transition and the configurational entropy.", "heat_capacity_j_per_g_k": {"100 K": 0.425, "150 K": 0.533, "200 K": 0.584, "250 K": 0.611, "300 K": 0.626, "400 K": 0.643, "500 K": 0.65, "600 K": 0.655}, "vibrational_entropy_at_300_k_j_per_k_and_mole_of_atoms": 34.7, "zero_point_energy_mev_per_atom": 30.5}, "run_times": ["r²SCAN ground state and Kubo–Greenwood sums in our DFT code, 6 runs (100 atoms): 183 to 219 s each on 16 vCPUs (AMD EPYC).", "r²SCAN relaxation, perturbation theory and Allen–Feldman sums in our DFT code, 2 runs (100 atoms): 860 to 869 s each on 16 vCPUs (AMD EPYC)."]}